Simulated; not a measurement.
{"property": "migration barrier of a dopant or an impurity", "host": "SnO2", "host_structure": "rutile", "guest": "V", "defect": "interstitial V", "charge": 4, "unpaired_electrons": 1, "choice_of_charge": "A rough first look in r²SCAN tried the charges +5, +4, +3 and +2. This one was taken as the lowest of those over part of the gap. It needn't be the stable one at a given Fermi level.", "definition": "The highest point of the lowest path that was found on which the guest can travel without end in at least one direction, counted from the defect's lowest form (a form is a relaxed local minimum), at a fixed charge and spin. As for diffusion in equilibrium, the path needn't pass through that form, though a guest that starts there has to get out of it first. The guest may take a host atom's site while that atom stays beside it (within 3.3 Å for the lowest form, unless the path has a lower one, and about 4.7 Å on the way, or 0.3 Å more in the larger cell). It leaves out the energy to form the defect, and any trapping at others.", "method": "Plane-wave PAW DFT in our DFT code, on the host's r²SCAN lattice, with the supercell fixed and all atoms free. Forms were relaxed from many starts and joined by climbing-image elastic bands, in r²SCAN at 420 eV, in 72 sites with one mean-value k-point. The search then went on from its low forms and hops in 270 sites with one mean-value k-point. In all it took 70 relaxations and 46 bands in r²SCAN. r²SCAN's barrier is from single points on the deciding structures, at 520 eV with 2×2×2 k-points. HSE06's adds to each of those the change from r²SCAN to HSE06 in the 72-site cell, where both relaxed the forms and the bands. HSE06 had no search of its own. The number of unpaired electrons was held, and a path on which it changes could be lower. A charged cell has a uniform background, and no correction, which would nearly cancel in a barrier. There is no zero-point, thermal, spin–orbit or added dispersion term.", "known_errors": "Against measured barriers of interstitials, r²SCAN missed 13 in covalent semiconductors, mostly silicon, by 0.11 eV on average (at worst 0.75 too low); 5 of H, Li and He in TiO₂, SnO₂ and In₂O₃ by 0.42 eV on average (at worst 1.15 too low); and 10 loosely measured ones, most in nitrides, by 0.43 eV on average (at worst 1.15 too low). HSE06 did about as well. None was of a halogen or in HfO₂, ZrO₂ or Al₂O₃, and a measured barrier can include trapping or be along a harder direction. The search can miss a lower form or path. A second one, with other random starts and twice the effort, moved 3 of 97 barriers by over 0.1 eV. VASP, on the same structures, came within 0.02 eV of 18 r²SCAN barriers of closed-shell defects in hosts with a gap, on average, and 0.11 at worst.", "migration_barrier_eV": {"r2SCAN": 0.66, "HSE06": 0.63}, "r2SCAN_barrier_is_for_travel": "along [0 0 1]", "directions": {"about": "These are r²SCAN's as relaxed, and those by extent count from form A. Directions and planes are in the conventional cell, and stand for their equivalents, which together may span more dimensions than one path does. All but the lowest had a lighter search, and so are upper bounds.", "r2SCAN_barriers_by_extent_of_travel_eV": {"along [0 0 1]": 0.66, "in all three dimensions": 1.34}}, "path": {"about": "Structures and energies here are r²SCAN's as relaxed, before the final single points, and energies count from form A. A letter stands for all of a form's copies by symmetry, and a hop may be taken either way. Up to five of the lowest forms are listed, with those on the path. Other atoms than those named may lie well off their sites.", "forms": {"A": {"r2SCAN_energy_eV": 0.0, "is": "V between the sites. Nearest to the guest are 6 O at 1.82 to 2.01 Å."}, "B": {"r2SCAN_energy_eV": 0.37, "is": "V 0.5 Å from a site of Sn, with a displaced Sn atom 2.8 Å from it. Nearest to the guest are 3 O at 1.70 to 1.84 Å."}, "C": {"r2SCAN_energy_eV": 0.68, "is": "V 0.4 Å from a site of Sn, with a displaced Sn atom 3.1 Å from it. Nearest to the guest are 5 O at 1.73 to 2.14 Å."}, "D": {"r2SCAN_energy_eV": 1.3, "is": "V between the sites. Nearest to the guest are 2 O at 1.75 to 1.76 Å and 4 O at 2.04 to 2.15 Å."}}, "hops": [{"hop": 1, "between": ["A", "A"], "largest_moves": "V by 1.6 Å", "r2SCAN_energies_along_it_eV": [0.0, 0.29, 0.66, 0.29, 0.0], "is_the_highest": true}], "a_sequence_of_hops_that_repeats": [1], "at_the_highest_saddle": "Nearest to the guest are 4 O at 1.80 Å."}, "r2SCAN_as_relaxed_by_sites_in_the_supercell_eV": {"72": 0.69, "270": 0.66, "72, for the larger cell's form and saddle": 0.68}, "structures": {"about": "The cells are the host's r²SCAN ones. The atoms are those within 4.5 Å of the guest, in Å from it, as r²SCAN relaxed them. The saddle needn't lie beside the lowest form.", "space_group": "P4_2/mnm (136)", "conventional_cell_ang": [[4.76, 0.0, 0.0], [0.0, 4.76, 0.0], [0.0, 0.0, 3.2]], "supercell_ang": [[14.28, 0.0, 0.0], [0.0, 14.28, 0.0], [0.0, 0.0, 16.002]], "lowest_form": ["V 0.00 0.00 0.00", "O 0.99 1.52 0.00", "O -1.00 -1.52 0.00", "O 1.26 -0.77 1.36", "O -1.26 0.77 1.36", "O -1.26 0.77 -1.36", "O 1.26 -0.77 -1.36", "Sn 2.76 0.03 0.00", "Sn -2.76 -0.03 0.00", "Sn 0.02 -2.57 1.66", "Sn -0.02 2.57 1.66", "Sn 0.02 -2.57 -1.66", "Sn -0.02 2.57 -1.66", "O 0.93 -3.30 0.00", "O -0.93 3.30 0.00", "O 0.88 1.47 -3.15", "O -0.88 -1.47 -3.15", "O 0.88 1.47 3.15", "O -0.88 -1.47 3.15", "O 3.31 0.95 1.65", "O 3.32 0.95 -1.65", "O -3.32 -0.95 -1.65", "O -3.32 -0.95 1.65", "Sn 2.35 0.03 -3.22", "Sn -2.35 -0.03 -3.22", "Sn 2.35 0.03 3.22", "Sn -2.36 -0.03 3.22", "O 3.88 -1.55 0.00", "O -3.88 1.55 0.00", "O 1.48 3.88 1.59", "O 1.48 3.88 -1.59", "O -1.48 -3.88 -1.59", "O -1.48 -3.88 1.59"], "highest_saddle": ["V 0.00 0.00 0.00", "O 0.88 1.40 -0.71", "O 1.40 -0.88 0.71", "O -1.40 0.88 0.71", "O -0.88 -1.40 -0.71", "O 0.85 1.45 2.27", "O -0.85 -1.45 2.27", "O 1.45 -0.85 -2.27", "O -1.45 0.85 -2.27", "Sn 0.02 -2.74 0.89", "Sn 2.74 0.02 -0.89", "Sn -0.02 2.74 0.89", "Sn -2.74 -0.02 -0.89", "Sn 2.43 0.05 2.44", "Sn 0.05 -2.43 -2.44", "Sn -2.43 -0.05 2.44", "Sn -0.05 2.43 -2.44", "O 3.30 0.93 0.80", "O -3.30 -0.93 0.80", "O -0.93 3.30 -0.80", "O 0.93 -3.30 -0.80", "O 1.00 -3.32 2.48", "O 3.32 1.00 -2.48", "O -1.00 3.32 2.48", "O -3.32 -1.00 -2.48", "O 3.91 -1.53 -0.80", "O 1.53 3.91 0.80", "O -1.53 -3.91 0.80", "O -3.91 1.53 -0.80", "O 1.43 -0.87 3.96", "O -1.43 0.87 3.96", "O -0.87 -1.43 -3.96", "O 0.87 1.43 -3.96"]}, "warnings_in_any_run_including_those_set_aside": {"cutoff_below_recommended": "The cutoff of 420 eV is below the recommended 500 eV.", "changed_orbitals": "An atom's p, d or f electrons moved to other orbitals or atoms between two SCF runs.", "lost_moment": "An atom or the cell lost its initial magnetic moment.", "changed_spin": "The magnetic moment of an atom or the cell changed by 0.7 Bohr magnetons between two SCF runs.", "neb_electronic_states": "The barrier may be based on energies from two different electronic states.", "neb_end_point": "The last end point is at least 0.444 eV higher than another geometry on the same side of the energy maximum, so the barrier from this end point is underestimated."}, "run_times": ["a first look at one charge, with several r²SCAN relaxations side by side, in our DFT code (73 atoms): 446 s on 16 vCPUs (AMD EPYC).", "a stretch of the search, which is many r²SCAN relaxations and elastic bands, in our DFT code, 2 runs (73 atoms): 4,821 to 8,047 s each on 16 vCPUs (AMD EPYC).", "r²SCAN single point, in our DFT code, 2 runs (73 atoms): 20 s each on 16 vCPUs (AMD EPYC).", "a stretch of the search, which is many r²SCAN relaxations and elastic bands, in our DFT code (271 atoms): 5,920 s on 32 vCPUs (AMD EPYC).", "r²SCAN single point, at the higher cutoff and on the finer mesh, in our DFT code, 2 runs (271 atoms): 895 to 1,056 s each on 16 vCPUs (AMD EPYC).", "relaxations in r²SCAN and then in HSE06, in our DFT code (73 atoms): 200 s on 16 vCPUs (AMD EPYC).", "elastic bands in r²SCAN and then in HSE06, with their ends' relaxations, in our DFT code (73 atoms): 803 s on 16 vCPUs (AMD EPYC).", "HSE06 single point, in our DFT code (73 atoms): 110 s on 16 vCPUs (AMD EPYC)."]}